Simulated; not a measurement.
{"formula": "Y6ZrO12", "space_group": "R-3", "property": "infrared spectrum", "method": {"name": "r²SCAN, from the harmonic vibrations at Γ and the Born charges, with those charges from Berry phases, and with the electronic permittivity in PBEsol", "program": "dft", "known_error": "In our tests of r²SCAN on 200 measured infrared and Raman lines of 41 crystals, half of the frequencies were within 1.6% and nine in ten within 7%, soft ones worst, but no intensity was compared with a measurement; none of those tests was on a magnet."}, "notes": ["By symmetry, the optical modes are 9Ag + 9Eg, seen in Raman spectra alone; and 9Au + 9Eu, seen in infrared spectra alone.", "Only a few kinds of bond are examined in naming a mode's motion, so it may also stretch others.", "The magnetic order has less symmetry than the atoms, and the modes are averaged over its domains, so any splitting that it causes is left out.", "The lines are at their harmonic, transverse frequencies. Stability away from Γ wasn't calculated. Intensities are areas, averaged over directions and for a mole of the formula as it's written. A relative one has the largest as 100, and is null where symmetry forbids the line. Brackets give the direction of the field that is absorbed. Only the main shares of the kinetic energy are given.", "The remaining notes are on the crystal's structure and ground state.", "Where the moments lie on non-metals, the gap in r²SCAN can be far narrower than a hybrid functional's.", "r²SCAN can choose the wrong magnetic order, or give one to a crystal that really has none."], "caution": "Some of these results are doubtful; see the notes after them.", "structure": {"cell": {"a": 9.9, "c": 9.264}, "sites": [["Y", "18f", 0.0592, 0.265, 0.655], ["Zr", "3a", 0, 0, 0], ["O", "18f", 0.0404, 0.204, 0.8918], ["O", "18f", 0.0482, 0.2269, 0.3976]], "relaxed_in": "r²SCAN", "starting_structure": "a calculated one from the Alexandria database"}, "values": {"infrared_active_lines": 18, "strongest_line_cm-1": null}, "ground_state": {"method": "r²SCAN", "program": "dft", "energy_above_hull_meV_per_atom": 78, "magnetic_order": "antiferromagnetic", "kind_of_order_is_decided_in_this_method": false}, "notes_on_the_results": {"notes": ["HSE06 gave no electronic permittivity. The response to a field didn't converge with the k-points of our usual mesh, and no finer one was run. So PBEsol stood in for HSE06. In our tests PBEsol+U's value was 8 to 34% above HSE06's in seven magnets, and 81% in one with a narrow gap, so it doesn't compare well with another crystal's in HSE06. In PBEsol the least direct gap is only 0.30 eV, just under our limit of 0.3 eV, below which the response to a field may not be converged. So the spectrum's numbers are only as calculated, and none but the number of lines counts as a value.", "The second strongest line, at 341 cm⁻¹, is 92% as strong as the strongest, so a small error could make them change places.", "The Born charges, as means over directions and each element's atoms, are 3.76 for Y, 5.30 for Zr and −2.32 for O. A line's dipole needn't follow from the mean Born charges, since their principal values run from 2.48 to 4.81 for Y, from 3.88 to 6.01 for Zr and from −3.30 to −1.17 for O.", "The remaining notes are on the crystal's structure and ground state.", "The magnetic order is undecided, since the lowest states are too close to rank with confidence.", "In its magnetic order, a distortion strains the crystal by up to 2.0% and shifts atoms by up to 0.10 Å, which is averaged out in the structure that is given."]}, "run_times": {"this_property": ["r²SCAN finite-difference Γ-point phonons with their ground state (38 atoms, 84 k-points, spin-polarised): 4.7 h on 16 vCPUs (AMD EPYC).", "r²SCAN single point with Berry-phase polarisation, 58 runs (38 atoms, 108 k-points, spin-polarised): 7.3 to 20 min each on 16 vCPUs (AMD EPYC), summing to 10 h.", "HSE06 single point (38 atoms, 18 k-points, spin-polarised): 1.9 min on 16 vCPUs (AMD EPYC).", "HSE06 DFPT permittivity and Born charges with their ground state (38 atoms, 18 k-points, spin-polarised): 2.1 h on 32 vCPUs (AMD EPYC).", "PBEsol single point, 2 runs (38 atoms, spin-polarised): 17 s (24 k-points) and 36 s (84 k-points) on 16 vCPUs (AMD EPYC).", "PBEsol single point with band energies, 3 runs (38 atoms, 84 k-points, spin-polarised): from 40 s (bands at 15 k-points) to 1.9 min (bands at 147 k-points) on 16 vCPUs (AMD EPYC), summing to 3.7 min.", "PBEsol DFPT permittivity and Born charges with their ground state (38 atoms, 84 k-points, 720-point k-mesh for the field's response in a reduced basis, spin-polarised): 42 min on 32 vCPUs (Intel Xeon).", "Together these used 335 vCPU-hours."]}}